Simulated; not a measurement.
{"formula": "La2YPdPt2Sn3", "space_group": "Amm2", "property": "Bader charges", "method": {"name": "r²SCAN, with Bader's analysis of the density", "program": "our DFT code", "known_error": "In our tests on over 100 crystals, our DFT code's and VASP's mean charges of an element differed by 0.01 e in the median, and by about 0.3 e at most, in perchlorates, where our DFT code's match a calculation with all the electrons."}, "notes": ["A Bader charge is not an oxidation state: in a salt it's usually smaller, and in an alloy it also counts how the atoms share the space.", "Our own script averages the atoms' charges, and gives any maximum of the density on a bond between two like atoms of a non-metal or metalloid to those atoms.", "Electrons between the atoms, as in an electride, count as an atom's unless the density has a maximum there.", "The values leave out spin–orbit coupling."], "values": {"mean_charges_e": {"La": 1.51, "Y": 1.75, "Pd": -1.01, "Pt": -1.66, "Sn": -0.15}, "mean_basin_volumes_Å3": {"La": 21.3, "Y": 15.8, "Pd": 21.5, "Pt": 28.1, "Sn": 24.4}}, "structure": {"cell": {"a": 4.15, "b": 13.218, "c": 7.629}, "sites": [["La", "4d", 0, 0.2072, 0], ["Y", "2a", 0, 0, 0.381], ["Pd", "2a", 0, 0, 0.7842], ["Pt", "4e", 0.5, 0.1612, 0.2936], ["Sn", "2b", 0.5, 0, 0.045], ["Sn", "4e", 0.5, 0.1227, 0.6628]], "relaxed_in": "r²SCAN", "starting_structure": "a calculated one from the Open Quantum Materials Database"}, "ground_state": {"method": "r²SCAN", "program": "our DFT code", "energy_above_hull_meV_per_atom": 12, "magnetic_order": "none"}, "run_times": {"this_property": ["Our DFT code, r²SCAN single point with Bader charges (9 atoms, 480 k-points): 64 s on 4 vCPUs (AMD EPYC)."]}}